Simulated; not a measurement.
{"series": "The residual resistivity of NiAl (CsCl type) with vacancies on sites of Al", "what_changes": "their number", "about": "These values are gathered from the members' own records, and the series may have further members that aren't given here. A pair of members is compared in the methods that have both. The methods disagree on it if two put it in opposite orders, each by more than any stated margin, and it's otherwise too close to tell if one is within that margin. Signs are counted likewise. A percentage is null where the mean size is within the margin. Agreement between methods doesn't show that they're right.", "quantities": [{"quantity": "the residual resistivity, in µΩ·cm", "methods_and_checks": ["The Kubo–Greenwood formula on plane-wave DFT in VASP, with our own extrapolation from an added scattering rate η to none, in three random supercells of about 200 sites, with their atoms at rest after relaxations by a learned potential and then PBEsol. The cells' scatter leaves a value unsure by several per cent or more, in all the methods alike, so close members' order is unsure. We didn't calculate whether a crystal would hold so much disorder. We compared about 680 of our results with about 3 defects for each 100 sites, in PBEsol, with the dilute limit by another method and program, which they needn't match exactly. In hosts with ample carriers, about 530 defects with no spin gave a median of 0.99 times that limit, with four fifths between 0.78 and 1.22 times, and all between 0.3 and 2.5. Another 70 weak scatterers, whose limit is under 5 µΩ·cm, gave 0.8 to 2.3 times, and 34 that were run with spin 0.2 to 1.9. In semimetals and other hosts with few carriers, 46 gave 0.1 to 3.3 times. That leaves out the cases that we call unresolved and ten whose guests lay in another place, and no larger amount was compared. The functionals share these errors, so their spread is no bound on them. This method narrowly passed its lab check on crystals. r²SCAN (or PBEsol, for three with moments) was off by a factor of 1.32 on average, where our limit for passing is 1.35, against the measured residual resistivities of 21 crystals with 2 to 26% of vacancies or solutes. It gave 0.6 to 1.3 times the measured value, but 3.5 times for one nitride whose perfect crystal is unstable. It put in the right order all ten pairs that differ only in amount, and whose measured values differ by over 20%. None had interstitials or exchanged atoms, and none was of NiAl, TiN, Ru, Mo, Rh or Ir."], "members": [{"member": "6.1 for each 100 of all its sites, which is 12% of its Al sites", "note": "These vacancies began as plain ones. In our other runs a lone one on some or all of those sites is only metastable, as it's lower once an atom of the other element has moved into it. We didn't calculate that form's resistivity.", "r²SCAN": 23.5, "PBEsol": 22.2, "LDA": 21.8}, {"member": "11.8 for each 100 of all its sites, which is 24% of its Al sites", "note": "These vacancies began as plain ones. In our other runs a lone one on some or all of those sites is only metastable, as it's lower once an atom of the other element has moved into it. We didn't calculate that form's resistivity. In the relaxation up to 14 of a cell's atoms on sites moved by over 0.6 Å, so many of its defects may have changed their form, and the name says only how they began. A relaxation stopped early, with forces of up to 0.40 eV/Å and pressures of up to 0.3 GPa.", "r²SCAN": 54.2, "PBEsol": 50.7, "LDA": 49.5}], "agreement": {"margin": 2.0, "all methods": {"on_each_member's_sign": {"agree": 2, "disagree": 0}, "on_each_pair's_order": {"agree": 1, "disagree": 0}}, "PBEsol against r²SCAN": {"on_each_member's_sign": {"agree": 2, "disagree": 0}, "on_each_pair's_order": {"agree": 1, "disagree": 0}, "mean_difference": -2.4, "mean_absolute_difference_as_percent_of_the_mean_size": 6.2, "mean_absolute_difference_in_changes_between_members_as_percent_of_their_mean_size": 7.2}, "LDA against r²SCAN": {"on_each_member's_sign": {"agree": 2, "disagree": 0}, "on_each_pair's_order": {"agree": 1, "disagree": 0}, "mean_difference": -3.2, "mean_absolute_difference_as_percent_of_the_mean_size": 8.2, "mean_absolute_difference_in_changes_between_members_as_percent_of_their_mean_size": 9.8}}}]}